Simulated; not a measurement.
{"material": "amorphous SiO₂/largely crystalline HfO₂ with an oxide layer of 75% Tc and 25% Te", "family": "dipole layers between amorphous silica and largely crystalline hafnia", "design": {"dopant": "Te", "codopant": "Tc", "share": 75}, "added_cations_1e14_per_cm2": {"Tc": 5.44, "Te": 1.81}, "method": "Learned potentials made this structure. NEP89 quenched the two films, and PET-MAD relaxed them, and then, with every mass set to 25 u, melted the middle of the stack at 5000 K, held it at 3200 K for 4.5 ps, cooled it to 1400 K in 9 ps and then to 100 K, and relaxed it. r²SCAN at 500 eV (PAW, Γ point, dipole correction) then relaxed it for up to 12 steps, towards 0.12 eV/Å. Atoms tagged 0 stayed where the potentials put them, and those tagged 2 moved as one body. The undoped stacks' and crystalline oxides' values were calculated beforehand in the DFT code, with the same PAW files. A threshold shift is the vacuum step of a blank, which is the same stack with a layer of HfO₂, less this stack's. In trials with Tc alone, no chain of bonds joined the silica to the hafnia in 8 of 11 cells. The shift of such a cell is that of two separate faces with the oxide between them, and not of a bonded gate stack.", "check_against_measurements": "This method missed its check: for six elements, differences between mean shifts were 0.32 V off, where 0.25 was allowed and predicting no change gives 0.44. That supports a large change's direction, and not its size. The other quantities are unchecked. No measured shift was compared for Tc. No measured shift was compared for Te.", "limits": "There is no silicon channel, gate metal or fixed charge, and the layer was put at the interface by hand. The potentials have no explicit long-range electrostatics. PET-MAD's energies favour large dipoles more than r²SCAN's do, so it probably exaggerates differences between layers. The slab's free faces can set its gap. The melt's height is fixed by an assumed volume for each oxide, which the added thickness mostly repeats.", "note": "This is one small glass. Its step scatters from glass to glass by 0.6 to 1.2 V, depending on the layer, so only the mean of many is a prediction. A state's shares are as the DFT code divides it among the atoms, and another division would give other shares.", "zero_of_the_shifts": "The blank only adds HfO₂ to HfO₂, which should shift nothing, yet its vacuum step lies 0.26 ± 0.05 V from that of the stack with no layer, for an unknown cause. So the zero of these shifts is unsure by about that much, and those from the blank were mostly more negative than the measured ones.", "r2SCAN": {"vacuum_step_hafnia_less_silica_eV": -0.619, "slab_gap_eV": 1.57, "highest_filled_state_shares": {"O": 0.96, "Si": 0.0, "Hf": 0.04, "Te": 0.0, "Tc": 0.0}, "lowest_empty_state_shares": {"O": 0.48, "Si": 0.0, "Hf": 0.02, "Te": 0.01, "Tc": 0.49}, "threshold_shift_V": -0.357, "largest_force_left_eV_per_angstrom": 0.596, "dopants": {"Tc": {"effective_coordination_number": 3.88, "oxygen_bond_angstrom": 1.713, "share_of_its_oxygens_on_Si": 0.04, "share_of_its_oxygens_on_Hf": 0.33}, "Te": {"effective_coordination_number": 2.89, "oxygen_bond_angstrom": 1.887, "share_of_its_oxygens_on_Si": 0.43, "share_of_its_oxygens_on_Hf": 0.0}}, "Si_O_Si_bridges": 46, "oxygens_on_one_Si": 4, "O_O_bonds": 0}, "structure_from_the_learned_potentials": {"cell_angstrom": [10.5, 10.5, 32.0], "elements": "O O O O O O Si O Si Si Si O O O O O Si Si Si O O O O O O Si Si Si O O O Si O O O O Si O O O O Si O O O O Si Si O O Si Si O O Si O O O O O Si Si Si Si O O O Si O O O Si O O Hf O O Hf O Hf O O O Hf O Hf O O O O Hf O Hf Hf Hf Hf O O O O O O Hf O O O Hf O Hf O O O O Hf O O Hf Hf O O O Hf O O Hf O Hf O O O Hf Hf O O O Hf Hf O O O O Hf O O Te O O O O O O O Tc O O O Tc O O O O Tc O O O O O O Te O Tc O O Tc O Tc O", "tags": "101110011011010001010010011000100001011110010000100011110011111001010101211122122221221112212111211211222111121122221212211221122111221221112221111111111111111111111111111111111", "positions_angstrom": [[7.777, 2.252, 10.226], [5.072, 6.774, 6.491], [5.872, 5.908, 9.838], [7.971, 4.566, 11.788], [0.937, 8.374, 11.979], [7.881, 7.636, 6.154], [1.552, 8.604, 6.496], [6.764, 8.392, 10.935], [4.325, 5.432, 9.745], [4.148, 9.952, 6.329], [7.66, 9.754, 10.993], [3.663, 6.496, 10.788], [2.979, 3.093, 6.398], [3.173, 2.295, 12.269], [3.766, 5.393, 8.22], [9.77, 1.144, 8.585], [4.413, 2.364, 6.629], [3.728, 8.964, 13.814], [8.202, 1.289, 8.989], [4.078, 3.943, 10.337], [1.189, 4.68, 7.98], [5.832, 3.13, 6.322], [1.227, 0.487, 11.933], [2.469, 7.542, 7.361], [9.342, 5.638, 5.433], [0.844, 6.809, 11.587], [2.849, 0.762, 11.818], [9.357, 4.074, 5.879], [6.7, 7.83, 8.345], [0.802, 9.751, 7.36], [1.021, 6.602, 9.969], [0.252, 5.694, 8.841], [4.373, 0.968, 5.781], [9.897, 6.681, 7.84], [2.63, 5.498, 5.898], [8.3, 6.626, 10.049], [3.447, 0.871, 8.783], [6.826, 0.361, 11.823], [0.565, 9.732, 9.824], [5.732, 2.738, 11.952], [6.171, 6.856, 16.839], [7.42, 2.819, 6.601], [1.883, 1.278, 8.599], [4.169, 4.78, 12.777], [0.444, 3.66, 5.791], [4.423, 2.023, 8.218], [1.805, 4.212, 6.523], [0.62, 0.262, 8.599], [6.369, 1.58, 18.413], [3.784, 10.035, 7.921], [9.432, 7.019, 6.3], [6.34, 7.835, 6.768], [3.546, 10.131, 12.739], [9.854, 4.686, 9.777], [6.837, 7.206, 9.805], [1.899, 6.075, 12.568], [8.34, 2.939, 5.193], [7.462, 1.465, 7.534], [5.341, 8.095, 18.943], [3.569, 0.572, 10.368], [4.289, 3.423, 11.87], [8.967, 5.448, 10.9], [3.5, 6.21, 12.387], [3.541, 6.37, 6.946], [8.438, 3.956, 7.277], [7.789, 10.283, 9.467], [2.795, 9.296, 5.623], [7.112, 1.959, 11.724], [5.598, 9.187, 6.203], [9.179, 9.71, 11.641], [0.24, 7.899, 5.757], [0.291, 9.738, 11.402], [7.736, 3.016, 24.789], [8.267, 3.509, 18.584], [5.964, 6.688, 22.947], [2.852, 9.438, 18.605], [7.736, 10.017, 24.789], [3.897, 1.262, 25.286], [6.871, 4.589, 14.372], [1.232, 6.511, 26.381], [7.78, 1.264, 26.746], [10.264, 6.513, 24.987], [10.263, 3.013, 24.989], [5.538, 2.892, 22.821], [2.527, 4.762, 26.757], [1.232, 3.011, 26.381], [6.668, 8.691, 22.512], [8.436, 7.164, 15.462], [4.569, 0.036, 20.849], [7.779, 4.763, 26.744], [6.487, 3.01, 26.376], [4.318, 8.094, 23.19], [9.15, 4.762, 25.273], [0.071, 2.842, 22.647], [6.116, 1.295, 20.39], [8.337, 10.109, 22.449], [0.086, 1.262, 26.802], [5.123, 4.791, 23.205], [9.922, 6.168, 12.009], [5.34, 1.261, 26.807], [0.564, 7.131, 16.116], [1.438, 1.456, 22.638], [1.233, 10.01, 26.382], [0.085, 4.763, 26.803], [2.486, 6.515, 24.8], [4.483, 2.602, 21.107], [8.177, 4.509, 20.527], [5.034, 6.392, 21.095], [5.057, 9.882, 22.722], [10.262, 10.011, 24.99], [2.551, 3.469, 15.035], [2.221, 9.623, 21.23], [5.01, 10.011, 24.994], [6.486, 6.51, 26.375], [2.527, 1.265, 26.758], [5.339, 8.26, 26.807], [2.826, 1.367, 21.327], [9.15, 1.262, 25.274], [9.459, 0.978, 18.494], [2.485, 3.016, 24.798], [7.737, 6.515, 24.788], [9.742, 6.561, 22.488], [8.12, 2.261, 12.971], [2.527, 8.264, 26.755], [3.899, 8.261, 25.284], [9.156, 8.335, 23.185], [0.187, 2.515, 19.026], [5.339, 4.761, 26.806], [7.779, 8.263, 26.743], [7.041, 9.49, 16.236], [1.308, 5.412, 20.452], [9.131, 9.805, 19.332], [0.085, 8.26, 26.803], [5.01, 3.011, 24.994], [3.24, 0.834, 15.841], [6.487, 10.01, 26.376], [9.15, 8.261, 25.273], [9.206, 1.318, 23.161], [0.861, 4.368, 18.831], [9.65, 4.672, 23.19], [5.011, 6.51, 24.992], [3.897, 4.761, 25.285], [2.485, 10.018, 24.799], [4.147, 1.281, 23.213], [8.416, 4.054, 13.66], [6.978, 5.743, 19.288], [6.242, 4.031, 16.899], [6.546, 0.898, 22.491], [9.807, 9.936, 21.12], [0.57, 9.763, 16.831], [7.452, 10.289, 20.333], [2.711, 7.007, 19.841], [7.514, 7.858, 16.672], [8.426, 8.107, 18.165], [4.939, 9.42, 14.803], [9.662, 2.992, 20.792], [0.753, 8.696, 15.533], [7.599, 5.932, 21.963], [4.053, 7.496, 13.216], [3.583, 3.026, 17.535], [8.378, 2.526, 16.056], [5.371, 6.459, 19.383], [10.038, 9.043, 14.426], [1.018, 6.913, 21.837], [1.589, 3.946, 21.669], [0.946, 2.267, 16.956], [1.75, 1.596, 19.706], [2.391, 8.84, 14.743], [5.114, 0.024, 16.369], [5.985, 1.527, 15.816], [7.243, 2.775, 17.287], [4.306, 5.483, 18.527], [9.77, 5.739, 20.553], [2.566, 2.433, 16.346], [6.91, 3.1, 21.252], [2.042, 8.63, 19.833], [0.413, 8.504, 19.264]]}, "structure_after_r2SCAN": {"cell_angstrom": [10.5, 10.5, 32.0], "elements": "O O O O O O Si O Si Si Si O O O O O Si Si Si O O O O O O Si Si Si O O O Si O O O O Si O O O O Si O O O O Si Si O O Si Si O O Si O O O O O Si Si Si Si O O O Si O O O Si O O Hf O O Hf O Hf O O O Hf O Hf O O O O Hf O Hf Hf Hf Hf O O O O O O Hf O O O Hf O Hf O O O O Hf O O Hf Hf O O O Hf O O Hf O Hf O O O Hf Hf O O O Hf Hf O O O O Hf O O Te O O O O O O O Tc O O O Tc O O O O Tc O O O O O O Te O Tc O O Tc O Tc O", "tags": "101110011011010001010010011000100001011110010000100011110011111001010101211122122221221112212111211211222111121122221212211221122111221221112221111111111111111111111111111111111", "positions_angstrom": [[7.78, 2.261, 10.214], [5.072, 6.774, 6.491], [5.914, 5.889, 9.813], [7.94, 4.652, 11.862], [0.957, 8.37, 11.956], [7.881, 7.636, 6.154], [1.552, 8.604, 6.496], [6.755, 8.404, 10.93], [4.368, 5.405, 9.727], [4.148, 9.952, 6.329], [7.677, 9.75, 11.0], [3.698, 6.469, 10.755], [2.979, 3.093, 6.398], [3.22, 2.274, 12.264], [3.766, 5.393, 8.22], [9.77, 1.144, 8.585], [4.413, 2.364, 6.629], [3.752, 8.899, 13.805], [8.202, 1.289, 8.989], [4.137, 3.917, 10.327], [1.189, 4.68, 7.98], [5.832, 3.13, 6.322], [1.264, 0.47, 11.94], [2.469, 7.542, 7.361], [9.342, 5.638, 5.433], [0.88, 6.804, 11.576], [2.889, 0.736, 11.834], [9.357, 4.074, 5.879], [6.7, 7.83, 8.345], [0.802, 9.751, 7.36], [1.044, 6.586, 9.96], [0.252, 5.694, 8.841], [4.373, 0.968, 5.781], [9.897, 6.681, 7.84], [2.63, 5.498, 5.898], [8.322, 6.667, 10.094], [3.447, 0.871, 8.783], [6.854, 0.362, 11.831], [0.572, 9.737, 9.822], [5.784, 2.74, 11.97], [6.046, 6.116, 17.017], [7.42, 2.819, 6.601], [1.883, 1.278, 8.599], [4.203, 4.765, 12.762], [0.444, 3.66, 5.791], [4.423, 2.023, 8.218], [1.805, 4.212, 6.523], [0.62, 0.262, 8.599], [6.195, 0.724, 19.06], [3.784, 10.035, 7.921], [9.432, 7.019, 6.3], [6.34, 7.835, 6.768], [3.586, 10.122, 12.781], [9.831, 4.708, 9.787], [6.851, 7.211, 9.809], [1.956, 6.096, 12.553], [8.34, 2.939, 5.193], [7.462, 1.465, 7.534], [5.702, 7.029, 19.695], [3.579, 0.55, 10.366], [4.332, 3.403, 11.868], [8.972, 5.471, 10.937], [3.556, 6.196, 12.355], [3.541, 6.37, 6.946], [8.438, 3.956, 7.277], [7.801, 10.284, 9.475], [2.795, 9.296, 5.623], [7.152, 1.953, 11.722], [5.598, 9.187, 6.203], [9.2, 9.712, 11.643], [0.24, 7.899, 5.757], [0.313, 9.739, 11.4], [7.346, 1.83, 25.425], [8.292, 2.45, 19.346], [5.676, 5.553, 23.607], [3.026, 8.148, 19.069], [7.345, 8.831, 25.426], [3.507, 0.076, 25.923], [6.862, 4.28, 14.5], [0.842, 5.326, 27.018], [7.389, 0.078, 27.383], [9.874, 5.328, 25.624], [9.873, 1.827, 25.626], [5.375, 1.731, 23.546], [2.136, 3.576, 27.394], [0.842, 1.826, 27.018], [6.343, 7.557, 23.056], [8.429, 6.576, 15.798], [4.282, -0.971, 21.471], [7.389, 3.578, 27.381], [6.096, 1.825, 27.012], [4.036, 6.955, 23.828], [8.759, 3.577, 25.91], [-0.166, 1.521, 23.383], [5.864, 0.249, 21.038], [8.024, 8.865, 23.018], [-0.304, 0.076, 27.438], [4.919, 3.644, 23.844], [9.978, 6.145, 12.023], [4.949, 0.075, 27.444], [0.84, 6.57, 15.897], [1.135, 0.114, 23.232], [0.842, 8.825, 27.018], [-0.305, 3.577, 27.44], [2.095, 5.329, 25.437], [4.364, 1.596, 21.805], [8.055, 3.35, 21.412], [4.72, 5.334, 21.688], [4.72, 8.771, 23.312], [9.872, 8.826, 25.627], [2.354, 3.132, 16.036], [1.928, 8.391, 21.581], [4.62, 8.826, 25.631], [6.096, 5.325, 27.012], [2.136, 0.079, 27.395], [4.949, 7.075, 27.443], [2.556, 0.554, 21.997], [8.759, 0.076, 25.911], [9.313, -0.127, 19.173], [2.094, 1.83, 25.435], [7.346, 5.33, 25.425], [9.572, 5.375, 23.245], [8.227, 2.272, 12.901], [2.137, 7.078, 27.392], [3.508, 7.076, 25.921], [8.833, 7.133, 23.851], [0.039, 1.396, 19.712], [4.949, 3.576, 27.443], [7.388, 7.077, 27.38], [6.855, 8.764, 16.629], [1.173, 4.183, 21.279], [8.873, 8.684, 19.91], [-0.305, 7.075, 27.44], [4.62, 1.826, 25.631], [3.142, 0.407, 16.25], [6.096, 8.825, 27.013], [8.76, 7.076, 25.91], [8.912, 0.099, 23.777], [0.747, 3.239, 19.606], [9.24, 3.419, 23.75], [4.62, 5.325, 25.629], [3.507, 3.576, 25.922], [2.094, 8.832, 25.436], [3.842, 0.174, 23.848], [8.412, 4.028, 13.689], [6.804, 4.434, 20.018], [6.424, 3.231, 17.549], [6.249, -0.274, 23.143], [9.488, 8.425, 21.71], [0.661, 9.114, 16.897], [7.246, 9.287, 20.957], [2.108, 5.858, 20.374], [7.377, 7.13, 16.982], [8.194, 7.189, 18.541], [4.91, 9.296, 14.877], [9.573, 1.829, 21.521], [0.812, 8.202, 15.492], [7.342, 4.852, 22.627], [4.157, 7.478, 13.142], [3.416, 2.168, 18.388], [8.344, 1.412, 16.855], [5.35, 5.415, 20.063], [9.997, 8.526, 14.495], [0.938, 5.359, 22.9], [1.605, 2.48, 22.296], [0.821, 1.423, 17.61], [1.599, 0.407, 20.276], [2.366, 8.667, 14.637], [4.934, -0.582, 16.677], [5.883, 0.926, 16.44], [7.234, 1.858, 18.026], [4.223, 4.821, 18.973], [9.661, 4.645, 21.295], [2.42, 1.829, 17.087], [6.794, 1.932, 21.99], [1.838, 7.569, 20.112], [0.28, 7.762, 19.369]]}, "run_times": ["melt and quench of 2 cells with the learned potential PET-MAD, 64 runs (177 atoms): 2,347 to 5,969 s each on 4 vCPUs (AMD EPYC, Intel Xeon).", "r²SCAN relaxation, 125 runs (177 atoms): 145 to 1,381 s each on 16 vCPUs (AMD EPYC, Intel Xeon).", "HSE06 single point, 3 runs (177 atoms): 746 to 1,164 s each on 16 vCPUs (AMD EPYC)."]}